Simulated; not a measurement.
{"formula": "Y8RuCu2", "space_group": "C2/m", "property": "magnetic ground state among collinear orders", "method": {"name": "r²SCAN", "program": "dft", "known_error": "On metals with no moment on V to Ni or in an f shell in our tests, it told rightly whether a magnet has a net moment or is an antiferromagnet in 4 of 7, gave moments to 7 of 18 that have no magnetic order, and made weak magnets' moments several times too large. Its competing phases and elements may have used any of our builds. Put on one zero, their energies agreed within 0.13 meV per atom in nine of ten, but about one magnetic run in fifty ended in another state."}, "notes": ["The moments are spins alone, and a site's is that within a sphere whose radius is about 0.4 of its atom's shortest bond.", "A label such as Y1 counts that element's sites, in the structure's order.", "The polarisation is averaged over about 0.1 eV."], "caution": "Some of these results are doubtful; see the notes after them.", "values": {"magnetic_order": "ferromagnetic", "kind_of_order_is_decided_in_this_method": false, "net_moment_μB_per_formula_unit": 0.45, "magnetisation_T": 0.019, "site_moments_μB": {"Y1": 0.07, "Y4": 0.03}, "spin_polarisation_at_fermi_level_percent": 7, "list_of_orders": [{"order": "parallel spins", "energy_meV_per_magnetic_atom": 0}, {"order": "no moments", "energy_meV_per_magnetic_atom": 6.4}]}, "structure": {"cell": {"a": 17.311, "b": 5.145, "c": 6.685, "beta": 107.67}, "sites": [["Y", "4i", 0.0899, 0, 0.4374], ["Y", "4i", 0.1676, 0, 0.9758], ["Y", "4i", 0.3031, 0, 0.6779], ["Y", "4i", 0.4662, 0, 0.2031], ["Ru", "2a", 0, 0, 0], ["Cu", "4i", 0.3162, 0, 0.2809]], "relaxed_in": "r²SCAN", "starting_structure": "a calculated one from the Alexandria database"}, "ground_state": {"method": "r²SCAN", "program": "dft", "energy_above_hull_meV_per_atom": 32}, "notes_on_the_results": {"notes": ["By their coarse meshes of k-points, the list's energies can be several meV off.", "The magnetic order is undecided, since a rougher run with opposed spins, which are slight within the atomic spheres, ended near or below parallel spins and wasn't followed up. The values are for the lowest of the other states. DFT often gives a metal weak moments that the real one lacks, so this one's may not be real.", "No state is clearly lower than this one, of those found from seven collinear starts. The list's distances and energies, per magnetic atom, are from rougher runs with fewer k-points, on the structure relaxed from parallel spins. With the full k-points, and relaxed only where that promised a gain, the best other state lies 7.3 meV per magnetic atom higher. One rougher run, whose opposed spins are slight within the atomic spheres, ended 2.6 meV per magnetic atom above parallel spins, and isn't counted among the other states. So parallel spins may lead by less or not at all. The atoms that count as magnetic here are 1/4 of the Y."]}}